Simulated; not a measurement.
{"formula": "Sr2InAlO5", "space_group": "Cmc2_1", "property": "electronic permittivity and Born charges", "method": {"name": "HSE06 perturbation theory, with the ions held, on the structure from r²SCAN", "program": "dft", "known_error": "In our tests of HSE06 on 19 crystals without moments, the electronic permittivity was typically 2% from the measured one, and at worst 35% too low."}, "notes": ["The indices and the reflectance, at normal incidence, hold well below the gap and above the vibrations, and the polarisability is by Clausius and Mossotti's relation. A single permittivity is a mean over directions, and the single index and the reflectance follow from the mean electronic permittivity. The principal indices are listed lowest first, and the birefringence is their spread.", "Tensors have x along a and y in the plane of a and b, and a Born tensor is that of the atom at its site's listed position, with a row for each direction of the field. An element's sites are numbered in the structure's order.", "The structure's stability wasn't tested in HSE06.", "The remaining notes are on the crystal's structure and ground state.", "The gap in r²SCAN is typically 20 to 30% too narrow, by our tests."], "caution": "Some of these results are doubtful; see the notes after them.", "structure": {"cell": {"a": 3.3, "b": 14.096, "c": 10.668}, "sites": [["Sr", "4a", 0, 0.1026, 0], ["Sr", "4a", 0, 0.137, 0.3526], ["In", "4a", 0, 0.2121, 0.6424], ["Al", "4a", 0, 0.4506, 0.2368], ["O", "4a", 0, 0.043, 0.6626], ["O", "4a", 0, 0.287, 0.0092], ["O", "4a", 0, 0.3243, 0.2738], ["O", "4a", 0, 0.3596, 0.6702], ["O", "4a", 0, 0.4971, 0.8843]], "relaxed_in": "r²SCAN", "starting_structure": "a calculated one from the Alexandria database"}, "values": {"electronic_permittivity": 3.41, "refractive_index": 1.85, "principal_refractive_indices": [1.814, 1.849, 1.878], "birefringence": 0.064, "reflectance_below_the_gap": 0.088, "electronic_polarisability_Å3_per_formula_unit": 13.2, "electronic_permittivity_tensor": [[3.53, 0, 0], [0, 3.42, 0], [0, 0, 3.29]], "born_charges_e": [{"site": "Sr1", "mean": 2.49, "tensor": [[2.34, 0, 0], [0, 2.44, 0.22], [0, 0.32, 2.68]]}, {"site": "Sr2", "mean": 2.48, "tensor": [[2.53, 0, 0], [0, 2.38, 0.02], [0, 0.11, 2.54]]}, {"site": "In", "mean": 3.07, "tensor": [[3.59, 0, 0], [0, 3.07, -0.09], [0, -0.15, 2.54]]}, {"site": "Al", "mean": 2.67, "tensor": [[2.78, 0, 0], [0, 3.0, 0.01], [0, 0.19, 2.22]]}, {"site": "O1", "mean": -2.05, "tensor": [[-2.33, 0, 0], [0, -2.25, -0.04], [0, 0, -1.58]]}, {"site": "O2", "mean": -2.21, "tensor": [[-2.61, 0, 0], [0, -1.77, 0.23], [0, 0.14, -2.25]]}, {"site": "O3", "mean": -2.09, "tensor": [[-2.13, 0, 0], [0, -2.2, -0.08], [0, -0.17, -1.92]]}, {"site": "O4", "mean": -2.25, "tensor": [[-2.13, 0, 0], [0, -2.41, -0.07], [0, -0.11, -2.21]]}, {"site": "O5", "mean": -2.1, "tensor": [[-2.03, 0, 0], [0, -2.25, -0.14], [0, -0.06, -2.03]]}]}, "ground_state": {"method": "r²SCAN", "program": "dft", "energy_above_hull_meV_per_atom": 66, "magnetic_order": "none"}, "notes_on_the_results": {"notes": ["Those differ slightly, which adds to the error of any difference between the runs, and can by itself fail a check.", "The field's k-mesh was a little too coarse. So HSE06's response is corrected by two thirds of the change that r²SCAN shows from that mesh to a converged one, since HSE06's electronic permittivity changed by about that share in our tests. Uncorrected, the mean electronic permittivity is 3.38."]}, "run_times": {"this_property": ["HSE06 single point (18 atoms, 10 k-points): 17 s on 16 vCPUs (Intel Xeon).", "HSE06 DFPT permittivity and Born charges with their ground state (18 atoms, 10 k-points): 5.3 min on 16 vCPUs (Intel Xeon).", "r²SCAN DFPT permittivity and Born charges with their ground state (18 atoms, 10 k-points): 3.5 min on 4 vCPUs (Intel Xeon).", "r²SCAN DFPT permittivity and Born charges with their ground state (18 atoms, 81 k-points, further k-points of its own for the field's response): 15 s on 16 vCPUs (Intel Xeon).", "Together these used 1.8 vCPU-hours."]}}